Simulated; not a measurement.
{"formula": "MnCoRuGa", "space_group": "F-43m", "property": "plasma frequency and Fermi velocity", "method": {"name": "r²SCAN", "program": "The DFT code and BoltzTraP2 26.3.1", "known_error": "In our tests on 28 metals, its plasma frequencies missed the measured ones by 13% in the median and were mostly too high, most of all in the magnets Fe and FeSn, at 1.7 and 2.6 times the measured."}, "notes": ["BoltzTraP2 interpolated the bands from 213 irreducible k-points. The sums over the Fermi surface are at 300 K, without spin–orbit coupling, averaged over magnetic domains. The plasma frequency is Drude's, unscreened. All electrons are taken to have one mean free path λ, which isn't calculated. Correlations that make electrons heavier are left out.", "These are the figures of the magnetic order that is given, and can change much with that order.", "The remaining notes are on the crystal's structure and ground state.", "r²SCAN puts the magnetic metals Cr, Fe and Co too low in energy beside many of their compounds, so one that has been made can seem unstable, most of all where that element is among its competing phases.", "r²SCAN can give a metal moments that are too large, or that the real one lacks, and can choose the wrong order."], "caution": "The crystal's structure or ground state is in some doubt; see the notes after the results.", "values": {"plasma_frequency_eV": 3.08, "rms_fermi_velocity_1e5_m_per_s": 3.37, "resistivity_times_mean_free_path_1e-16_ohm_m2": 19.0}, "structure": {"cell": {"a": 5.878}, "sites": [["Mn", "4a", 0, 0, 0], ["Co", "4c", 0.25, 0.25, 0.25], ["Ru", "4d", 0.75, 0.75, 0.75], ["Ga", "4b", 0.5, 0.5, 0.5]], "relaxed_in": "r²SCAN", "starting_structure": "a calculated one from the Open Quantum Materials Database"}, "ground_state": {"method": "r²SCAN", "program": "dft", "energy_above_hull_meV_per_atom": 23, "magnetic_order": "antiferromagnetic"}, "notes_on_the_results": {"notes": ["On their own k-mesh, these sums have 0.41 states per eV and atom at the Fermi level.", "The remaining notes are on the crystal's structure and ground state.", "In its magnetic order, a distortion strains the crystal by up to 1.0% and shifts atoms by up to 0.04 Å, which is averaged out in the structure that is given."]}, "run_times": {"this_property": ["r²SCAN single point with band energies, 3 runs (8 atoms, 864 k-points, spin-polarised): from 16 s (bands at 98 k-points) to 33 s (bands at 320 k-points) on 16 vCPUs, summing to 72 s.", "BoltzTraP2, band interpolation and Boltzmann transport, 2 runs (8 atoms, 12 bands): 6 s (98 irreducible k-points) and 6 s (213 irreducible k-points) on 4 vCPUs (AMD EPYC).", "Together these used 20 vCPU-minutes."]}}